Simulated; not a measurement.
{"formula": "Rh2Ir3Cu", "space_group": "C2/c", "property": "relaxed structure and formation energy", "method": {"name": "r²SCAN", "program": "our DFT code", "known_error": "On alloys and other crystals with few anions or none in our tests, it missed measured formation enthalpies by 0.05 eV per atom and volumes by 1.5% on average. Its competing phases and elements may have used any of our builds. Put on one zero, their energies agreed within 0.13 meV per atom in nine of ten, but about one magnetic run in fifty ended in another state."}, "notes": ["A learned potential took the relaxation's first steps, and DFT finished it. No distortion of lower symmetry was looked for, except any that an order of spins or orbitals brings, so the crystal may be unstable against one.", "The values with spin–orbit coupling rest on a further run, with no atom moved. All the others leave it out. In our tests on six compounds, our DFT code and VASP differed by 0.01 eV per atom on average in the coupling's effect on the formation energy.", "The hull is built from a list of measured and predicted phases of these elements, in the same method. Most of those were relaxed by a learned potential and then loosely by DFT, which in a few left the potential's cell as it was.", "In our tests the cohesive energies of 22 transition metals missed by 0.4 eV per atom on average, and a compound carries its elements' errors in proportion.", "The states at the Fermi level are averaged over about 0.1 eV.", "A label such as Ir1 counts that element's sites, in the structure's order.", "The formation energy is relative to fcc Rh, fcc Ir and fcc Cu.", "Our list of phases has no other structure of this formula, so none was compared."], "values": {"formation_energy_eV_per_atom": 0.036, "energy_above_hull_meV_per_atom": 59, "cohesive_energy_eV_per_atom": 5.99, "band_gap_eV": 0.0, "states_at_fermi_level_per_eV_per_atom": 1.16, "unenhanced_sommerfeld_coefficient_mJ_per_K2_per_mol_of_atoms": 2.73, "density_g_per_cm3": 17.05, "volume_Å3_per_atom": 13.73, "magnetic_order": "none", "formation_energy_with_spin_orbit_eV_per_atom": 0.023, "band_gap_with_spin_orbit_eV": 0.0, "states_at_fermi_level_with_spin_orbit_per_eV_per_atom": 1.12, "dimensions_of_bonding": 3, "is_polar": false, "nearest_neighbours_Å": {"Ir–Ir": 2.6, "Cu–Cu": 2.61, "Rh–Cu": 2.65}, "neighbours": {"Rh": "2 Cu at 2.65 and 2.69 Å, 7 Ir at 2.66 to 2.73 Å and 3 Rh at 2.69 Å [cuboctahedron]", "Ir1": "6 Ir (2 at 2.60, 2 at 2.65 and 2 at 2.66 Å), 4 Cu (1 at 2.68, 1 at 2.70 and 2 at 2.78 Å) and 2 Rh at 2.73 Å [cuboctahedron]", "Ir2": "5 Ir (1 at 2.65, 1 at 2.66 and 3 at 2.69 Å), 6 Rh at 2.66 to 2.71 Å and 1 Cu at 2.73 Å [cuboctahedron]", "Cu": "2 Cu at 2.61 Å, 4 Rh (2 at 2.65 and 2 at 2.69 Å) and 6 Ir at 2.68 to 2.78 Å [cuboctahedron]"}, "lowest_mixture_of_other_formulas": [{"formula": "Rh4Ir5", "space_group": "I4/mmm", "share_of_atoms": 0.5, "formation_energy_eV_per_atom": -0.028, "structure_is_from": "OQMD"}, {"formula": "RhIr2", "space_group": "Immm", "share_of_atoms": 0.333, "formation_energy_eV_per_atom": -0.027, "structure_is_from": "Alexandria"}, {"formula": "Cu", "share_of_atoms": 0.167}], "energy_above_that_mixture_meV_per_atom": 59}, "structure": {"cell": {"a": 13.178, "b": 5.372, "c": 4.655, "beta": 90.14}, "sites": [["Rh", "8f", 0.1666, 0.1261, 0.0831], ["Ir", "4e", 0, 0.3917, 0.25], ["Ir", "8f", 0.1658, 0.375, 0.5777], ["Cu", "4e", 0, 0.8898, 0.25]], "relaxed_in": "r²SCAN", "before_relaxation": {"source": "a calculated one from the Alexandria database", "space_group": "C2/c", "cell": {"a": 13.312, "b": 5.423, "c": 4.706, "beta": 90.21}, "sites": [["Rh", "8f", 0.1666, 0.1263, 0.083], ["Ir", "4e", 0, 0.3921, 0.25], ["Ir", "8f", 0.1658, 0.3754, 0.5779], ["Cu", "4e", 0, 0.8891, 0.25]]}}, "notes_on_the_results": {"notes": ["No lower state came from starting with parallel or opposed spins."]}, "run_times": {"relaxation_and_ground_state": ["The learned potential PET-MAD, first guess at the structure, which DFT may not use (12 atoms): 10 s on 4 vCPUs (AMD EPYC).", "Our DFT code, r²SCAN single point, 3 runs (12 atoms): from 21 s (200 k-points, light settings) to 28 s (60 k-points, spin-polarised) on 4 vCPUs (Intel Xeon), summing to 72 s.", "Our DFT code, r²SCAN single point, 14 runs: from 7 s to 46 s (both of those: 12 atoms, 192 k-points, spin-polarised, light settings) on 16 vCPUs, summing to 5.3 min.", "Our DFT code, r²SCAN relaxation (12 atoms, 216 k-points, 5 steps): 15 s on 16 vCPUs (Intel Xeon).", "Our DFT code, r²SCAN single point with band energies (12 atoms, 270 k-points, bands at 320 k-points): 30 s on 16 vCPUs (Intel Xeon).", "Our DFT code, r²SCAN single point with density of states (12 atoms, 135 k-points, 1,080-point k-mesh for the density of states): 19 s on 16 vCPUs (Intel Xeon).", "Our DFT code, r²SCAN+SOC single point with density of states (12 atoms, 135 k-points, 1,080-point k-mesh for the density of states): 72 s on 16 vCPUs (Intel Xeon).", "Together these used 2.1 vCPU-hours."]}}